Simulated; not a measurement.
{"formula": "DyFeO3", "space_group": "Pnma", "property": "formation and cohesive energy", "units": {"formation energy": "eV per atom"}, "notes": ["The measured volume is a single paper's, mostly at room temperature, and other papers' can differ from it by 1 or 2%.", "These energies are for 0 K, without zero-point motion, and without spin–orbit coupling unless their method names it.", "The starting structure is a measured one from the Crystallography Open Database, with 20 atoms in the primitive cell.", "Our PAW files hold the 4f electrons of Dy in the core, as those of a trivalent ion, so its 4f moments and levels are left out unless a method treats that shell by name.", "The ground states with a U are in r²SCAN+U (U = 2.5 eV on Fe) and PBE+U (U = 3.5 eV on Fe).", "Each ground state has the lowest of a few collinear magnetic orders, which needn't be the real crystal's.", "A method without structure_from relaxed the crystal itself. Its time sums all of its runs on this crystal, with any search of magnetic orders. A method with structure_from starts from that ground state, whose runs its time leaves out, and so does one with relaxed_again_from, which then relaxes the crystal by its own method. Runs on elements and free atoms, which many crystals share, are mostly left out too. Machines differ, so like runs' times can differ severalfold. K-points are counted before symmetry."], "calculated": {"the local density approximation": [{"method": "LDA", "program": "dft", "notes": ["The ground state's runs didn't search the filling of the open d or f shell, so a state of lower energy, perhaps with a gap, may have been missed.", "Its PAW files were made for PBE, and in tests two programs' LDA formation energies typically differed by 0.01 eV per atom, and by 0.02 in oxides."], "values": {"formation energy": -2.761}, "volume_above_measured_percent": -13.6, "magnetic_order": "ferromagnetic", "vCPU_hours": 15, "longest_run": "LDA single point (80 atoms, 128 k-points, spin-polarised): 14 min on 16 vCPUs (Intel Xeon)"}], "GGAs": [{"method": "BLYP", "program": "dft", "values": {"formation energy": -2.536}, "volume_above_measured_percent": 4.3, "magnetic_order": "antiferromagnetic", "vCPU_hours": 12, "longest_run": "BLYP relaxation (40 atoms, 80 k-points, spin-polarised, 12 steps): 18 min on 16 vCPUs (Intel Xeon)"}, {"method": "PBE", "program": "dft", "values": {"formation energy": -2.425}, "volume_above_measured_percent": 0.9, "magnetic_order": "antiferromagnetic", "vCPU_hours": 6.1, "longest_run": "PBE single point (40 atoms, 48 k-points, spin-polarised, light settings): 5.0 min on 16 vCPUs (Intel Xeon)"}, {"method": "PBEsol", "program": "dft", "notes": ["Its formation energy is from hcp Dy (space group P6_3/mmc), hcp Fe (space group P6_3/mmc, antiferromagnetic in PBEsol, unlike the real metal; PBEsol puts this form 37 meV per atom lower than bcc Fe) and O₂ molecules."], "values": {"formation energy": -2.502}, "volume_above_measured_percent": -3.4, "magnetic_order": "antiferromagnetic", "vCPU_hours": 30, "longest_run": "PBEsol relaxation (80 atoms, 48 k-points, spin-polarised, 10 steps): 28 min on 16 vCPUs (Intel Xeon)"}, {"method": "revPBE", "program": "dft", "values": {"formation energy": -2.281}, "volume_above_measured_percent": 3.1, "magnetic_order": "antiferromagnetic", "vCPU_hours": 6.7, "longest_run": "revPBE relaxation (20 atoms, 180 k-points, spin-polarised, 12 steps): 3.4 min on 16 vCPUs (Intel Xeon)"}, {"method": "RPBE", "program": "dft", "values": {"formation energy": -2.271}, "volume_above_measured_percent": 4.0, "magnetic_order": "antiferromagnetic", "vCPU_hours": 6.4, "longest_run": "RPBE relaxation (20 atoms, 180 k-points, spin-polarised, 17 steps): 4.8 min on 16 vCPUs (Intel Xeon)"}], "GGAs with dispersion forces": [{"method": "PBE+D3", "program": "dft", "values": {"formation energy": -2.497}, "volume_above_measured_percent": -1.1, "magnetic_order": "antiferromagnetic", "vCPU_hours": 6.4, "longest_run": "PBE+D3 relaxation (20 atoms, 200 k-points, spin-polarised, 11 steps): 5.1 min on 16 vCPUs (AMD EPYC)"}, {"method": "revPBE+D3", "program": "dft", "values": {"formation energy": -2.425}, "volume_above_measured_percent": -0.6, "magnetic_order": "antiferromagnetic", "vCPU_hours": 13, "longest_run": "revPBE+D3 relaxation (40 atoms, 100 k-points, spin-polarised, 13 steps): 22 min on 16 vCPUs (Intel Xeon)"}], "meta-GGAs": [{"method": "r²SCAN", "program": "dft", "values": {}, "volume_above_measured_percent": -1.3, "magnetic_order": "antiferromagnetic", "vCPU_hours": 2.4, "longest_run": "r²SCAN single point (40 atoms, 32 k-points, spin-polarised, light settings): 46 s on 16 vCPUs (Intel Xeon)"}, {"method": "r²SCAN+D3", "program": "dft", "values": {"formation energy": -2.876}, "volume_above_measured_percent": -2.1, "magnetic_order": "antiferromagnetic", "vCPU_hours": 2.2, "longest_run": "r²SCAN+D3 single point (40 atoms, 32 k-points, spin-polarised, light settings): 40 s on 16 vCPUs (Intel Xeon)"}, {"method": "r²SCAN+D4", "program": "dft", "values": {"formation energy": -2.888}, "volume_above_measured_percent": -1.9, "magnetic_order": "antiferromagnetic", "vCPU_hours": 2.4, "longest_run": "r²SCAN+D4 single point (40 atoms, 32 k-points, spin-polarised, light settings): 62 s on 16 vCPUs (Intel Xeon)"}, {"method": "r²SCAN+rVV10", "program": "dft", "values": {}, "volume_above_measured_percent": -2.2, "magnetic_order": "antiferromagnetic", "vCPU_hours": 2.0, "longest_run": "r²SCAN+rVV10 single point (40 atoms, 36 k-points, spin-polarised, light settings): 36 s on 16 vCPUs (Intel Xeon)"}], "functionals with a Hubbard U": [{"method": "PBE+U", "program": "dft", "is_fitted_to_such_measurements": true, "notes": ["The reference energies of O₂, F₂, Cl₂ and each metal with a U, and most values of U, were fitted to measured formation enthalpies, which may have included this crystal's."], "values": {"formation energy": -2.791}, "volume_above_measured_percent": 2.3, "magnetic_order": "antiferromagnetic", "vCPU_hours": 2.6, "longest_run": "PBE+U relaxation (20 atoms, 36 k-points, spin-polarised, 13 steps): 9.8 min on 4 vCPUs (Intel Xeon)"}, {"method": "r²SCAN+U", "program": "dft", "is_fitted_to_such_measurements": true, "notes": ["The reference energies of O₂, F₂, Cl₂ and each metal with a U, and most values of U, were fitted to measured formation enthalpies, which may have included this crystal's."], "values": {}, "volume_above_measured_percent": -0.6, "magnetic_order": "antiferromagnetic", "vCPU_hours": 1.7, "longest_run": "r²SCAN+U single point (40 atoms, 18 k-points, spin-polarised, light settings): 60 s on 4 vCPUs (Intel Xeon)"}], "hybrid functionals": [{"method": "B3LYP", "program": "dft", "values": {"formation energy": -2.856}, "volume_above_measured_percent": 1.7, "magnetic_order": "antiferromagnetic", "vCPU_hours": 11, "longest_run": "B3LYP relaxation (20 atoms, 24 k-points, spin-polarised, 7 steps): 9.6 min on 16 vCPUs (AMD EPYC)"}, {"method": "HSE06", "program": "dft", "values": {"formation energy": -2.77}, "volume_above_measured_percent": -1.2, "magnetic_order": "antiferromagnetic", "vCPU_hours": 11, "longest_run": "HSE06 relaxation (20 atoms, 24 k-points, spin-polarised, 5 steps): 12 min on 16 vCPUs (Intel Xeon)"}, {"method": "HSE06+D3", "program": "dft", "values": {"formation energy": -2.849}, "volume_above_measured_percent": -3.2, "magnetic_order": "antiferromagnetic", "vCPU_hours": 10, "longest_run": "HSE06+D3 relaxation (20 atoms, 24 k-points, spin-polarised, 6 steps): 9.6 min on 16 vCPUs (Intel Xeon)"}, {"method": "HSEsol", "program": "dft", "values": {"formation energy": -2.858}, "volume_above_measured_percent": -3.6, "magnetic_order": "antiferromagnetic", "vCPU_hours": 9.7, "longest_run": "HSEsol relaxation (20 atoms, 24 k-points, spin-polarised, 5 steps): 8.6 min on 16 vCPUs (AMD EPYC)"}, {"method": "PBE0", "program": "dft", "values": {}, "volume_above_measured_percent": -1.2, "magnetic_order": "antiferromagnetic", "vCPU_hours": 11, "longest_run": "PBE0 relaxation (20 atoms, 24 k-points, spin-polarised, 5 steps): 9.0 min on 16 vCPUs (AMD EPYC)"}, {"method": "r²SCAN0", "program": "dft", "values": {"formation energy": -3.057}, "volume_above_measured_percent": -2.4, "magnetic_order": "antiferromagnetic", "vCPU_hours": 11, "longest_run": "r²SCAN0 relaxation (20 atoms, 24 k-points, spin-polarised, 5 steps): 12 min on 16 vCPUs (Intel Xeon)"}, {"method": "r²SCANh", "program": "dft", "values": {"formation energy": -2.926}, "volume_above_measured_percent": -1.7, "magnetic_order": "antiferromagnetic", "vCPU_hours": 8.6, "longest_run": "r²SCANh relaxation (20 atoms, 24 k-points, spin-polarised, 4 steps): 5.3 min on 16 vCPUs (AMD EPYC)"}]}}